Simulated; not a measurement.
{"material": "RhSn", "space_group": "P2_13 (198)", "method": "Plane-wave PAW DFT in our DFT code, on a perfect, fully ordered crystal, which may really be disordered, or stable only at another pressure or temperature. The main method, r²SCAN, relaxed it at 0 K within its space group, and searched its primitive cell for a lower electronic or magnetic state. Its Fermi surface is in r²SCAN, PBEsol, LAK (the meta-GGA of Lebeda, Aschebrock and Kümmel), HSE06 and r²SCAN with spin–orbit coupling, all from that structure and any moments, with no further search. Spin–orbit coupling is left out unless it's named. The interpolated bands were cut into sheets at a row of energies, for a thermal mean at 295 K, and Chambers's formula was summed over the electrons' semiclassical orbits on them, without magnetic breakdown. Except in any section on phonons, the scattering isn't calculated. Every state is assumed to have either the same mean free path λ or the same relaxation time, whose size then cancels from the weak-field Hall coefficient.", "definitions": "The Hall tensor R is that of E = (R B) × J, and is negative for electrons. Its mean is a third of its trace. The Hall density is 1/|eR|, from that mean, and counts the carriers only for a single round pocket. ρλ is the resistivity times an equal path, and its mean is that of the mean conductivity. The Hall mobility is the size of the mean R over the mean resistivity, so in an anisotropic metal it mixes directions. It's left out where the anisotropy is extreme, or puts it above the mobility for every choice of axes. The ballistic conductance is per area of the named plane. x lies along a, y in the plane of a and b, and z at right angles to both.", "tests": "Our tests, as shares of a Hall tensor's largest component (or of 0.5e-10 m³/C, if that is more), for assumed scattering: in the main method, finer meshes and sheets moved about 4,000 metals' tensors at 0 K by a median 0.3%, about one in 100 by over 10%, and the worst by 56%. Our own sum over the triangles stands in for the orbits where the usual sheets failed, where ρλ differs over tenfold between directions, or where the tensors at 0 and 295 K lie very far apart. In PBEsol, VASP with BoltzTraP2 repeated 131 cells of up to 8 atoms within a median 2.5% for equal paths and 5% for equal times, though a tenth were over about 20% off, and the worst 73%. The finer settings moved the mean transverse magnetoresistance at 100 T nm by a median 0.3% of itself and up to 20%, where it's over 0.001%. HSE06's k-mesh is twice as coarse as the others', and neither it nor the phonons' meshes were tested.", "lab_check": "Our Hall coefficients missed their lab check, which was fixed beforehand for equal paths. In 15 nonmagnetic compounds at room temperature, two of them silicides and none an aluminide, the main method's differed from the measured ones by a median 59%, with one sign wrong, and 5 of 14 elements' signs were wrong too. For equal times the compounds' differed by 57%, with no sign wrong. With the phonons' own scattering they differed by 39%, with no sign wrong, in the 14 that gave a value. Most of the measurements are of films or were read off figures, and three doubtful ones were left out. Other studies of three of our worst misses, which we looked for only afterwards, differ from those used by up to tenfold and lie nearer to ours, so these figures may overstate our errors up to twofold.", "series": ["The Rh–Sn system: Hall coefficients", "Crystals in P2_13 with 4 Rh and 4 X in the primitive cell: Hall coefficients"], "doubts": ["Some of these results are doubtful; see the notes after them."], "with_the_phonons'_scattering": {"method": "The linearised Boltzmann equation was solved at 295 K, at each functional's own 0 K lattice and without spin–orbit coupling, with harmonic phonons and their couplings from density-functional perturbation theory. It leaves out thermal expansion, anharmonicity, defects and all other scattering. The mean free path is ρλ over the resistivity, averaged over three axes.", "doubts": ["Some of these results are doubtful; see the notes after them."], "by_method": {"r²SCAN": {"Hall_coefficient_1e-10_m3_C": -1.1, "resistivity_uohm_cm": 47.1, "mean_free_path_nm": 9.9, "Hall_mobility_cm2_V_s": 2.3, "cell_lengths_A": [5.155, 5.155, 5.155]}}, "the_resistivity's_lab_check": "This method missed its lab check. At room temperature the main method differed from the measured phonon-limited resistivities of 10 compounds by a factor of 1.6 on average (7 too low). Studies of one compound can differ by 70%. It differed from 16 less certain values, most of which include defects' resistance, by a factor of 1.9 on average (15 too low).", "notes_on_the_results": {"doubts": ["In r²SCAN the program puts the Hall tensor's numerical error at over 5%."]}}, "Hall_coefficient_at_295_K_for_assumed_scattering_1e-10_m3_C": {"r²SCAN": {"equal_mean_free_paths": 23.0, "equal_relaxation_times": 11.5}, "PBEsol": {"equal_mean_free_paths": 22.7, "equal_relaxation_times": 12.7}, "LAK": {"equal_mean_free_paths": 22.9, "equal_relaxation_times": 7.13}, "HSE06": {"equal_mean_free_paths": 28.3, "equal_relaxation_times": 11.9}, "r²SCAN with spin–orbit coupling": {"equal_mean_free_paths": 24.2, "equal_relaxation_times": 11.5}}, "its_mean_for_equal_paths": {"sign": "All 5 methods with a value have it positive, though they share that assumption.", "range_across_methods_1e-10_m3_C": 5.6, "as_percent_of_their_mean_size": 23.0}, "by_band_in_r²SCAN_for_equal_paths": {"about": "The bands near the Fermi level, upwards in energy, but for those with next to no part. Two that a screw axis sticks together on a face of the zone count as one.", "bands": [{"percent_of_the_conductivity": 64.3, "part_of_the_mean_Hall_coefficient_1e-10_m3_C": 36.0}, {"percent_of_the_conductivity": 35.7, "part_of_the_mean_Hall_coefficient_1e-10_m3_C": -13.1}]}, "magnetoresistance": {"about": "The rise of the resistivity in a field, in % and to no finer than 0.001, for equal paths. It depends only on the field times the path. A mean is over fields and currents along x, y and z. These values have no lab check.", "transverse_mean": {"r²SCAN": {"100 T nm": 2.3, "1000 T nm": 110.0}, "PBEsol": {"100 T nm": 2.3, "1000 T nm": 110.0}, "LAK": {"100 T nm": 2.3, "1000 T nm": 110.0}, "HSE06": {"100 T nm": 2.6, "1000 T nm": 120.0}, "r²SCAN with spin–orbit coupling": {"100 T nm": 3.1, "1000 T nm": 110.0}}, "longitudinal_mean": {"r²SCAN": {"100 T nm": 0.47, "1000 T nm": 11.0}, "PBEsol": {"100 T nm": 0.48, "1000 T nm": 11.0}, "LAK": {"100 T nm": 0.51, "1000 T nm": 11.0}, "HSE06": {"100 T nm": 0.51, "1000 T nm": 11.0}, "r²SCAN with spin–orbit coupling": {"100 T nm": 0.51, "1000 T nm": 7.4}}}, "Fermi_surface": {"r²SCAN": {"rho_lambda_1e-16_ohm_m2": 46.6, "mean_speed_1e5_m_s": 3.39, "ballistic_conductance_1e15_S_m2": {"(001)": 0.159, "(110)": 0.16, "(111)": 0.162}}, "PBEsol": {"rho_lambda_1e-16_ohm_m2": 46.3, "mean_speed_1e5_m_s": 3.23, "ballistic_conductance_1e15_S_m2": {"(001)": 0.16, "(110)": 0.161, "(111)": 0.163}}, "LAK": {"rho_lambda_1e-16_ohm_m2": 49.2, "mean_speed_1e5_m_s": 3.33, "ballistic_conductance_1e15_S_m2": {"(001)": 0.15, "(110)": 0.152, "(111)": 0.153}}, "HSE06": {"rho_lambda_1e-16_ohm_m2": 51.5, "mean_speed_1e5_m_s": 3.96, "ballistic_conductance_1e15_S_m2": {"(001)": 0.143, "(110)": 0.145, "(111)": 0.147}}, "r²SCAN with spin–orbit coupling": {"rho_lambda_1e-16_ohm_m2": 48.7, "mean_speed_1e5_m_s": 3.26, "ballistic_conductance_1e15_S_m2": {"(001)": 0.151, "(110)": 0.154, "(111)": 0.155}}}, "at_0_K": {"Hall_coefficient_1e-10_m3_C": {"r²SCAN": {"equal_mean_free_paths": 22.4, "equal_relaxation_times": 14.2}, "PBEsol": {"equal_mean_free_paths": 22.2, "equal_relaxation_times": 15.5}, "LAK": {"equal_mean_free_paths": 23.1, "equal_relaxation_times": 10.2}, "HSE06": {"equal_mean_free_paths": 27.6, "equal_relaxation_times": 14.9}, "r²SCAN with spin–orbit coupling": {"equal_mean_free_paths": 23.9, "equal_relaxation_times": 14.6}}, "largest_change_of_a_component_with_finer_meshes_and_sheets_in_r²SCAN": {"equal_mean_free_paths": {"1e-10_m3_C": 0.058, "percent_of_the_largest_component": 0.3}, "equal_relaxation_times": {"1e-10_m3_C": 0.016, "percent_of_the_largest_component": 0.1}}}, "copper_calculated_likewise": {"Hall_coefficient_at_295_K_1e-10_m3_C": {"with_the_phonons'_scattering": {"r²SCAN": -0.399, "PBEsol": -0.389, "RPBE": -0.477}, "equal_mean_free_paths": {"r²SCAN": -0.357, "PBEsol": -0.358, "LAK": -0.35, "HSE06": -0.375}, "equal_relaxation_times": {"r²SCAN": -0.452, "PBEsol": -0.453, "LAK": -0.444, "HSE06": -0.472}}, "transverse_magnetoresistance_at_100_T_nm_percent": {"r²SCAN": 0.027, "PBEsol": 0.027, "LAK": 0.027, "HSE06": 0.028}}, "structure_in_r²SCAN": {"conventional_cell": {"lengths_A": [5.1545, 5.1545, 5.1545], "angles_deg": [90.0, 90.0, 90.0]}, "primitive_vectors_A": [[5.1545, 0.0, 0.0], [0.0, 5.1545, 0.0], [0.0, 0.0, 5.1545]], "fractional_sites": [["Rh", 0.1054, 0.1054, 0.1054], ["Rh", 0.3946, 0.8946, 0.6054], ["Rh", 0.8946, 0.6054, 0.3946], ["Rh", 0.6054, 0.3946, 0.8946], ["Sn", 0.4101, 0.4101, 0.4101], ["Sn", 0.0899, 0.5899, 0.9101], ["Sn", 0.5899, 0.9101, 0.0899], ["Sn", 0.9101, 0.0899, 0.5899]]}, "notes_on_the_results": {"doubts": ["The mean Hall coefficient's sign depends on the scattering: r²SCAN's for equal paths is the opposite of that for the phonons' own scattering in r²SCAN, and so may be wrong."]}, "run_times": ["r²SCAN relaxation of the crystal, with a search for lower electronic states, in our DFT code (8 atoms): 66 s on 32 vCPUs (Intel Xeon).", "r²SCAN Fermi sheets at 295 K, with their orbits in a magnetic field, in our DFT code (8 atoms): 38 s on 16 vCPUs (AMD EPYC).", "r²SCAN Fermi sheets at 0 K, with their orbits in a magnetic field, in our DFT code, 2 runs (8 atoms): 12 to 26 s each on 16 vCPUs (AMD EPYC).", "PBEsol Fermi sheets at 295 K, with their orbits in a magnetic field, in our DFT code (8 atoms): 44 s on 16 vCPUs (Intel Xeon).", "PBEsol Fermi sheets at 0 K, with their orbits in a magnetic field, in our DFT code (8 atoms): 22 s on 16 vCPUs (AMD EPYC 9755).", "LAK Fermi sheets at 295 K, with their orbits in a magnetic field, in our DFT code (8 atoms): 48 s on 16 vCPUs (AMD EPYC 9755).", "LAK Fermi sheets at 0 K, with their orbits in a magnetic field, in our DFT code (8 atoms): 52 s on 16 vCPUs (Intel Xeon).", "HSE06 Fermi sheets at 295 K, with their orbits in a magnetic field, in our DFT code (8 atoms): 127 s on 16 vCPUs (AMD EPYC 9755).", "HSE06 Fermi sheets at 0 K, with their orbits in a magnetic field, in our DFT code (8 atoms): 95 s on 16 vCPUs (Intel Xeon).", "r²SCAN with spin–orbit coupling Fermi sheets at 295 K, with their orbits in a magnetic field, in our DFT code (8 atoms): 131 s on 16 vCPUs (AMD EPYC).", "r²SCAN with spin–orbit coupling Fermi sheets at 0 K, with their orbits in a magnetic field, in our DFT code (8 atoms): 36 s on 16 vCPUs (AMD EPYC).", "r²SCAN phonons and their Hall coefficient, in our DFT code (8 atoms): 2,222 s on 32 vCPUs (Intel Xeon)."]}